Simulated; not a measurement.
{"formula": "Na2LiVF6", "space_group": "P2_1/c", "property": "effective masses", "method": {"name": "r²SCAN+U without spin–orbit coupling or phonons, as the bare bands' conductivity masses, averaged over each edge's carriers at 300 K", "program": "The DFT code and BoltzTraP2 26.3.1"}, "notes": ["A carrier's mass is the harmonic mean over directions.", "The distance to the next band is the least at one k-point, among the states within 0.1 eV of the edge.", "A density-of-states mass is that of one band with both spins which would hold as many carriers.", "The moments are held in their order, which a real crystal may have lost at 300 K. Another order, even of nearly the same energy, can halve or double a heavy mass.", "Values are capped at 50 mₑ. A heavier mass is only rough, and the interpolation's noise can make it far too light.", "These masses can depend strongly on the U, and with the same U two codes differed by a quarter in one of our tests. Real carriers in such a crystal may hop as small polarons, which are left out.", "Coordinates of k are in the reciprocal axes of the conventional cell.", "The remaining notes are on the crystal's structure and ground state.", "In our tests on five chlorides and bromides, the gap in r²SCAN with a U was up to 1.5 eV too narrow. We have tested no fluoride, whose gap may be several eV too narrow.", "r²SCAN+U can choose the wrong magnetic order, or give one to a crystal that really has none."], "caution": "Some of these results are doubtful; see the notes after them.", "structure": {"cell": {"a": 5.306, "b": 5.507, "c": 9.219, "beta": 124.46}, "sites": [["Na", "4e", 0.2289, 0.0598, 0.7476], ["Li", "2a", 0, 0, 0], ["V", "2d", 0.5, 0, 0.5], ["F", "4e", 0.1546, 0.198, 0.4499], ["F", "4e", 0.2546, 0.7105, 0.4463], ["F", "4e", 0.356, 0.0325, 0.2551]], "relaxed_in": "r²SCAN+U (U = 1 eV on V)", "starting_structure": "a calculated one from the Alexandria database"}, "values": {"electron_mass_mₑ": "over 50", "electron_masses_by_direction_mₑ": {"at 5° from c": "over 50", "along b": "over 50", "at 5° from the normal to the bc plane": "over 50"}, "electron_density_of_states_mass_mₑ": 23, "effective_density_of_conduction_states_at_300_K_per_cm3": 2.8e+21, "conduction_bottom_at": "zone-boundary point k = (0.5, 0, 0)", "distance_to_the_next_conduction_band_of_its_spin_eV": 0.0, "distance_to_the_conduction_bottom_of_the_other_spin_eV": 1.24, "hole_mass_mₑ": 27, "hole_masses_by_direction_mₑ": {"along b": 20, "at 22° from [101]": 23, "at 13° from [10−1]": "over 50"}, "hole_density_of_states_mass_mₑ": 15, "effective_density_of_valence_states_at_300_K_per_cm3": 1.4e+21, "valence_top_at": "zone-boundary point k = (0.5, 0.5, −0.5)", "distance_to_the_next_valence_band_of_its_spin_eV": 0.0, "distance_to_the_valence_top_of_the_other_spin_eV": "over 3"}, "ground_state": {"method": "r²SCAN+U", "program": "dft", "energy_above_hull_meV_per_atom": 3, "magnetic_order": "ferromagnetic", "kind_of_order_is_decided_in_this_method": false}, "notes_on_the_results": {"notes": ["Electrons, whose edge lies at the zone-boundary point k = (0.5, 0, 0): 81 mₑ at 5° from c, 170 along b and 430 at 5° from the normal to the bc plane, with a harmonic mean of 150. Their density-of-states mass, that of one band with both spins which would hold as many carriers as all their valleys do, is 23.3 mₑ. At the edge's own wavevector, the next band of its spin lies 0.04 eV higher. Among the states within 0.1 eV of the edge, that vertical distance falls to zero. The other spin's edge lies about 1.24 eV higher.", "Holes, whose edge lies at the zone-boundary point k = (0.5, 0.5, −0.5): 20.4 mₑ along b, 23.2 at 22° from [101] and 55 at 13° from [10−1], with a harmonic mean of 27.2. Their density-of-states mass, that of one band with both spins which would hold as many carriers as all their valleys do, is 14.9 mₑ. Two bands of one spin meet at the edge, to within 5 meV. The other spin's edge lies about 3.56 eV lower.", "The gap of these bands, 1.83 eV, is well under HSE06's, 3.64, but HSE06 can overstate the gaps of such compounds, so either may be the nearer.", "A check of the slopes at some points suggests that the interpolation makes the electrons about 9% too heavy.", "The remaining notes are on the crystal's structure and ground state.", "Learned potentials relaxed some other structures of this formula and put them higher, and DFT didn't calculate them, so one may still be lower.", "The magnetic order is undecided, since the lowest states are too close to rank with confidence."], "on_the_method": {"known_error": "We have no test on magnets or on bands as narrow as its electrons' and holes', whose masses depend strongly on the functional and the U, and whose real carriers often hop as small polarons."}}, "run_times": {"this_property": ["r²SCAN+U single point with band energies, 4 runs (20 atoms, 200 k-points, spin-polarised): from 23 s (bands at 74 k-points) to 76 s (bands at 320 k-points) on 16 vCPUs (Intel Xeon), summing to 3.2 min.", "BoltzTraP2, band interpolation and Boltzmann transport (20 atoms, 6 bands, 233 irreducible k-points): 6 s on 4 vCPUs (AMD EPYC).", "Together these used 52 vCPU-minutes."]}}